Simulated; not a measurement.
{"property": "core-level binding energies and their shifts (XPS)", "surface": "amorphous Al₂O₃ with 7.2 F per nm²", "species": "SiH(NMe2)3 (tris(dimethylamino)silane), adsorbed whole. 1 of its N is bonded to 1 Al of the surface.", "structure_from": "r²SCAN+rVV10 in our DFT code relaxed it, after a search with a learned potential. It's the lowest structure found in which the adsorbate stays whole, and its reactions, which may lead lower, weren't searched for. In that functional it lies at -1.90 eV from the clean slab and the free adsorbate.", "slab": "The slab was cut from a glass that the learned potential PET-MAD-S 1.6 quenched from the melt, and that r²SCAN+rVV10 relaxed to zero stress. Its lower part is held, and carries three split water molecules. That potential placed the water, and annealed the slab, and r²SCAN+rVV10 then chose among several forms. The top's F atoms took the places of the hydroxyls from four split water molecules. Here its cell has 36 Al, 53 O, 8 F, 25 H, Si, 6 C and 3 N in all, on 1.11 nm², which makes 0.90 of the added species per nm². This is one patch of 1.1 nm² of one glass, whose sites differ from each other and from other patches'. The clean face is metastable, as a rearranged form of a slab of 103 atoms lies about 1.2 eV lower in r²SCAN+rVV10.", "definition": "A binding energy is the energy that takes one electron out of that atom's core shell, with the other electrons relaxed and the nuclei held, as in the main line of an X-ray photoelectron spectrum (XPS). It counts from the clean face's vacuum level, with the substrate's own lines held where they are on the clean face, as spectra are aligned in practice. A measured spectrum counts from the sample's Fermi level, and so lies several eV lower, so it's the distances between the lines here, the substrate's included, that compare with one. A shift is this line less the other, so that a positive one is a higher binding energy. Its initial-state part is the change in the depth of the shell's Kohn–Sham level without a hole, and its final-state part is the rest, which is negative where the hole is better screened. Satellites, multiplets and vibrations are left out.", "method": "Plane-wave PAW DFT in VASP 6.6.1, in r²SCAN, HSE06 and PBEsol, all on that one structure, with a cutoff of 450 eV, real-space projectors, Gaussian smearing of 0.05 eV, the Γ point, and the Coulomb kernel cut off across the vacuum. The PAW files are Al_GW, O, F, H, Si_GW, C and N_GW. Each energy is the difference of two self-consistent total energies, with and without the hole (ΔSCF). The hole is spherical and has no spin, and the rest of the core is frozen. The runs have no spin. The electron leaves the slab. Our own classical correction turns the thin slab, with a hole in every cell, into a thick solid with one hole. It treats the hole as a charge in a layered dielectric (after Komsa and Pasquarello, Phys. Rev. Lett. 110, 095505, 2013), whose permittivity is the slab's own answer to a field in r²SCAN. With a hole the bands' fillings are held, with few or no empty bands, so VASP's warnings of too few bands and of their order are expected. The energy is minimised until a step gains under 3 meV, or for at most 16 steps (twice, if those still gain over 30), in PBEsol from the ground state's orbitals, and then in each other functional from the last one's. That aims at the state which grows out of the ground state, though where the hole pulls an empty level down, electrons can drift into it. Charges are Bader's, from critic2, and count the hole's own. They're only a rough guide to a shift, since a hole makes its atom's basin swell, and the border between two atoms of one element moves easily. So a species' gain of Bader electrons overstates what the hole draws from the slab, most of all where its atom is bonded to the surface. A bond here is a distance within about 0.4 Å of the sum of two covalent radii.", "scale": "The calculation gives only differences, so each functional is made to match one measured line of each element, which no shift depends on: Si 2p3/2 at 107.1 eV in SiH4 gas (our estimate from the 107.3 eV that Ozaki et al., 2016 give for Si 2p, which we take for the doublet's centre); N 1s at 405.52 eV in NH3 gas (as given by Jana and Herbert, 2023); C 1s at 290.84 eV in CH4 gas (as given by Wang and Chong, 2025); Al 2p3/2 at 72.7 eV from the Fermi level in aluminium (as given by Preobrajenski et al., 2021), with HSE06 made to match r²SCAN on AlCl3 gas instead; O 1s at 539.9 eV in H2O gas (as given by Ozaki et al., 2016). ", "known_errors": "Our lab check was on OH, water and small molecules on oxides, half of them on TiO₂. r²SCAN missed 14 measured shifts between two lines of one element in one sample by 0.30 eV on average, or 11% of their mean size (HSE06 by 0.31 eV and PBEsol by 0.29 eV), and by 1.1 at most, and had the right sign in 14 of the 14 of 0.2 eV or more. It missed 4 distances between lines of unlike elements by 0.34 eV on average, or 0.16% (HSE06 by 0.26 eV and PBEsol by 0.53 eV), and by 0.5 at most. That met our own marks. It had no case like this one, with such a species on this sort of substrate, so these values' errors may be larger. The scale of Al is set in a metallic crystal, and carries over to other materials less well. On such scales r²SCAN's binding energies of gases were off from measurements by -0.1 to +0.1 eV for Sn, -1.2 to -0.3 eV for Ti, -1.1 to -0.3 eV for Cr, +0.3 to +0.4 eV for Fe and +0.2 to +0.9 eV for Co (at most 0.3%), and no other element was tested. A distance between such a line and another element's has that error too, and shifts between like compounds should be surer. On the molecules by which we chose the PAW files, r²SCAN's shifts differed on average from those of all-electron PySCF, whose whole core relaxes, by 0.18 eV for Si (7%; 6 molecules; 0.11 eV in the final-state part alone), 0.04 eV for N (1%; 8 molecules; 0.02 eV in the final-state part alone), 0.05 eV for C (1%; 10 molecules; 0.03 eV in the final-state part alone), 0.15 eV for Al (6%; 6 molecules; 0.09 eV in the final-state part alone) and 0.03 eV for O (2%; 8 molecules; 0.05 eV in the final-state part alone). In tests on a few insulators and semiconductors, a line moved by 0.03 eV on average and 0.16 at most with the holes twice as far apart, at the same coverage (21 holes, in PBEsol); by 0.03 eV on average and 0.10 at most with a thicker slab (9 holes, in PBEsol); by 0.01 eV on average and 0.08 at most with a finer k-mesh (15 holes, in PBEsol); by 0.03 eV on average and 0.13 at most with a cutoff of 600 eV and exact projectors (9 holes, in r²SCAN). Between our thin slabs of one compound, the distance of the substrate's own lines from each other varies by up to about 0.4 eV (0.7 in SrTiO₃). No shift of a surface species from a free molecule was checked against measurements, and such a one also has the error of the face's vacuum level. The lines are for this coverage, and include the field of the species in the other cells. In three PBEsol tests outside metals, a quarter of the coverage moved a line by 0.14 to 0.37 eV, or 14 to 27% of the species' change to the vacuum level. A line also depends on its structure: bonds 0.02 Å shorter moved one molecule's Hf 4f by 0.22 eV.", "substrate": {"about": "Its own lines are of a hole on one atom near the clean slab's middle, which is only 5 Å under its outermost atoms, moved by their initial-state shifts to the mean of that element's atoms there.", "binding_energy_eV": {"Al 2p3/2": {"r²SCAN": 81.18, "HSE06": 81.2, "PBEsol": 80.92}, "O 1s": {"r²SCAN": 537.72, "HSE06": 537.72, "PBEsol": 537.74}}, "standard_deviation_of_those_atoms'_levels_in_r²SCAN_eV": {"Al": 0.41, "O": 0.36}, "electronic_permittivity_in_the_slab's_middle_in_r²SCAN": 2.7, "change_of_the_vacuum_level_from_the_clean_face's_in_r²SCAN_eV": -1.56}, "lines": [{"line": "Si 2p3/2", "atom": "Si1", "which_is": "Si in SiH(NMe2)3, bonded to H and 3 N", "atoms_like_it_with_itself": 1, "bond_lengths_ang": {"H": [1.47], "N": [1.71, 1.72, 1.84]}, "height_over_the_clean_face's_outermost_heavy_atom_ang": 1.0, "binding_energy_eV": {"r²SCAN": 107.67, "HSE06": 107.75, "PBEsol": 107.54}, "shifts": [{"from": "free SiH(NMe2)3's Si bonded to H and 3 N", "eV": {"r²SCAN": 1.51, "HSE06": 1.54, "PBEsol": 1.45}, "initial-state_part_in_r²SCAN_eV": 2.29, "final-state_part_in_r²SCAN_eV": -0.78}], "in_r²SCAN": {"bader_charge_without_and_with_the_hole_e": [2.95, 2.65], "species'_gain_of_bader_electrons_with_the_hole": 0.08, "correction_for_the_hole's_images_already_included_eV": 3.18}}, {"line": "N 1s", "atom": "N2", "which_is": "N in SiH(NMe2)3, bonded to 2 C and Si, and to Al of the surface", "atoms_like_it_with_itself": 1, "bond_lengths_ang": {"C": [1.5, 1.5], "Si": [1.84], "surface Al": [2.02]}, "height_over_the_clean_face's_outermost_heavy_atom_ang": 0.4, "binding_energy_eV": {"r²SCAN": 405.98, "HSE06": 406.1, "PBEsol": 406.05}, "shifts": [{"from": "free SiH(NMe2)3's N bonded to 2 C and Si", "eV": {"r²SCAN": 2.23, "HSE06": 2.31, "PBEsol": 2.14}, "initial-state_part_in_r²SCAN_eV": 3.19, "final-state_part_in_r²SCAN_eV": -0.96}], "in_r²SCAN": {"bader_charge_without_and_with_the_hole_e": [-1.57, -1.36], "species'_gain_of_bader_electrons_with_the_hole": 0.11, "correction_for_the_hole's_images_already_included_eV": 3.12}}, {"line": "C 1s", "atom": "C3", "which_is": "C in SiH(NMe2)3, bonded to 3 H and N", "atoms_like_it_with_itself": 6, "bond_lengths_ang": {"H": [1.09, 1.09, 1.1], "N": [1.46]}, "height_over_the_clean_face's_outermost_heavy_atom_ang": 1.0, "binding_energy_eV": {"r²SCAN": 292.07, "HSE06": 292.11, "PBEsol": 291.98}, "shifts": [{"from": "free SiH(NMe2)3's C bonded to 3 H and N (the one at 291.19 eV in r²SCAN, 1.45 Å from its heavy neighbour)", "eV": {"r²SCAN": 0.87, "HSE06": 0.91, "PBEsol": 0.8}, "initial-state_part_in_r²SCAN_eV": 1.67, "final-state_part_in_r²SCAN_eV": -0.8}], "in_r²SCAN": {"bader_charge_without_and_with_the_hole_e": [0.41, -0.74], "species'_gain_of_bader_electrons_with_the_hole": 0.07, "range_of_the_like_atoms'_initial-state_shifts_from_this_one_eV": [-0.23, 0.26], "correction_for_the_hole's_images_already_included_eV": 3.15}}, {"line": "N 1s", "atom": "N4", "which_is": "N in SiH(NMe2)3, bonded to 2 C and Si", "atoms_like_it_with_itself": 2, "bond_lengths_ang": {"C": [1.45, 1.45], "Si": [1.71]}, "height_over_the_clean_face's_outermost_heavy_atom_ang": 2.7, "binding_energy_eV": {"r²SCAN": 404.99, "HSE06": 405.03, "PBEsol": 405.08}, "shifts": [{"from": "free SiH(NMe2)3's N bonded to 2 C and Si", "eV": {"r²SCAN": 1.24, "HSE06": 1.24, "PBEsol": 1.17}, "initial-state_part_in_r²SCAN_eV": 1.93, "final-state_part_in_r²SCAN_eV": -0.69}], "in_r²SCAN": {"bader_charge_without_and_with_the_hole_e": [-1.58, -1.34], "species'_gain_of_bader_electrons_with_the_hole": 0.07, "range_of_the_like_atoms'_initial-state_shifts_from_this_one_eV": [0.0, 0.12], "correction_for_the_hole's_images_already_included_eV": 3.34}}, {"line": "Al 2p3/2", "atom": "Al5", "which_is": "surface Al bonded to F and 3 O, and to N of the species", "atoms_like_it_with_itself": 1, "bond_lengths_ang": {"F": [1.83], "O": [1.83, 1.89, 1.94], "species N": [2.02]}, "height_over_the_clean_face's_outermost_heavy_atom_ang": -1.6, "binding_energy_eV": {"r²SCAN": 81.56, "HSE06": 81.56, "PBEsol": 81.22}, "shifts": [{"from": "the substrate's own line", "eV": {"r²SCAN": 0.38, "HSE06": 0.36, "PBEsol": 0.3}, "initial-state_part_in_r²SCAN_eV": 0.44, "final-state_part_in_r²SCAN_eV": -0.06}], "in_r²SCAN": {"bader_charge_without_and_with_the_hole_e": [2.51, 2.9], "correction_for_the_hole's_images_already_included_eV": 2.93}}], "agreement_of_the_functionals": {"shifts_whose_sign_they_agree_on": 5, "shifts_whose_sign_they_disagree_on": 0, "their_mean_span": "0.10 eV, or 8% of the shifts' mean size"}, "clean_face's_top_atoms'_binding_energies_in_r²SCAN_eV": ["Al bonded to 2 F and 2 O, 1.0 Å deep: 81.18", "Al bonded to 2 F and 2 O, 2.4 Å deep: 81.94", "Al bonded to 2 F and 3 O, 1.5 Å deep: 81.08", "Al bonded to F and 4 O, 2.0 Å deep: 82.10", "Al bonded to 4 O and 2 F, 2.7 Å deep: 81.97", "Al bonded to 4 O, 2.9 Å deep: 80.53", "Al bonded to 4 O, 2.7 Å deep: 81.53"], "structure": {"about": "In Å, with z along the outward normal. The atoms with lines are numbered, and the rest of the species and the slab's nearest atoms follow.", "cell_ang": [[10.363, 0.0, 0.0], [-0.074, 10.699, 0.0], [0.0, 0.0, 26.0]], "atoms": ["Si1 0.00 0.00 0.00", "N2 1.42 1.00 -0.59", "C3 -2.00 2.02 -0.03", "N4 0.14 -0.29 1.68", "Al5 1.77 0.85 -2.57", "H 0.17 -1.30 -0.65", "C 2.61 0.46 0.15", "C 1.31 2.45 -0.23", "H 3.53 0.86 -0.29", "H 2.63 -0.63 0.10", "H 2.56 0.77 1.19", "H 1.01 2.56 0.82", "H 0.59 2.95 -0.87", "H 2.27 2.94 -0.37", "C 0.84 -1.45 2.19", "C -0.22 0.66 2.71", "H 1.08 -2.15 1.39", "H 0.23 -1.97 2.93", "H 1.79 -1.17 2.68", "H -0.85 0.19 3.47", "H -0.77 1.50 2.29", "H 0.67 1.06 3.22", "N -1.48 0.74 -0.47", "C -2.58 -0.23 -0.51", "H -2.49 1.95 0.95", "H -2.75 2.37 -0.74", "H -1.23 2.79 0.03", "H -3.39 0.14 -1.13", "H -2.26 -1.19 -0.92", "H -3.00 -0.41 0.49", "F 3.19 1.98 -2.29", "O 0.32 -0.16 -3.08", "O 2.87 -0.67 -2.72", "O 0.63 2.26 -3.28", "F 2.59 -2.71 -0.78", "O 2.79 1.16 -4.65", "F 2.35 5.26 -1.27", "F 5.15 -1.78 -1.43", "O -2.39 1.75 -3.31", "Al -0.72 1.14 -3.72", "O -2.58 -0.87 -3.63", "Al 3.62 -2.12 -1.98", "F -2.42 4.52 -2.46", "Al -3.58 0.46 -3.90", "Al -3.09 3.37 -3.42", "Al 0.84 -1.62 -3.88", "Al -6.25 2.18 -3.81", "Al 3.68 -0.47 -4.41", "O 1.02 -3.12 -3.00", "F -4.78 3.11 -2.98", "O -5.29 0.66 -3.66", "Al 1.21 3.65 -4.18", "F -1.57 -3.73 -3.06", "Al -2.20 -2.44 -4.10"]}, "run_times": ["the ground state of a slab in VASP, in PBEsol and then r²SCAN and then HSE06, with its answer to a field (132 atoms): 890 s on 16 vCPUs (AMD EPYC).", "a core hole of a slab in VASP, in PBEsol and then r²SCAN and then HSE06, 5 runs (132 atoms): 446 to 808 s each on 16 vCPUs (AMD EPYC, Intel Xeon)."]}